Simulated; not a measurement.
{"formula": "BaIn3", "space_group": "P6_3/mmc", "property": "orbital make-up of the electronic states", "method": {"name": "r²SCAN, with Löwdin's projections of the states", "program": "our DFT code", "known_error": "In our tests on 61 crystals, our DFT code and VASP agreed within 0.05 eV on a centre and 1 point on a share nine times in ten, but another choice of orbitals often changes a share by 10 to 60% of itself, and typically moves a centre by 0.1 eV, or by 0.3 for an early metal's d and 0.7 for a metal's p."}, "notes": ["Our DFT code projects the states on free atoms' orbitals, made orthogonal by Löwdin's method, and our own script averages over energy, so counts and shares are approximate.", "A shell's centre is the mean energy of the middle 80% of its filled states, over all its element's atoms, and its marks are the means around their 10% and 90% points. Its count includes its share of the bonds, so a formally empty shell has one too.", "Energies are from the Fermi level, and states are counted down to −17 eV. A shell may have gaps between its marks, so its centre is a mean and needn't be a level. Weight in a distant band can pull a mark far out, and the centre too.", "Densities of states are of both spins, and are converged to about 5%, except beside narrow peaks and in dips. Those at the Fermi level are averaged over about 0.1 eV, so beside a steep edge they take in its tail.", "The rest of the states lies in shells that aren't named, such as most elements' outer s, or in no orbital, as between the atoms. Most metals' empty p shells aren't projected on, so their neighbours' counts and shares take in part of that weight.", "The empty d shell of Ba is projected on for the shares, and not for the counts.", "The d shell of Ba is wide enough to take in part of the neighbours' states, so its weight at the Fermi level can be too high.", "These states are calculated without spin–orbit coupling, which would split Ba 5p and In 5p."], "structure": {"cell": {"a": 7.736, "c": 4.988}, "sites": [["Ba", "2c", "1/3", "2/3", 0.25], ["In", "6h", 0.8605, 0.721, 0.25]], "relaxed_in": "r²SCAN", "starting_structure": "a calculated one from the Alexandria database"}, "values": {"filled_shells": {"Ba 5p": {"electrons_per_atom": 5.9, "centre_eV": -13.7, "lower_mark_eV": -13.8, "upper_mark_eV": -13.5}, "In 5s": {"electrons_per_atom": 1.3, "centre_eV": -4.71, "lower_mark_eV": -8.0, "upper_mark_eV": -1.6}, "In 5p": {"electrons_per_atom": 2.1, "centre_eV": -2.32, "lower_mark_eV": -7.5, "upper_mark_eV": -0.3}}, "states_at_the_fermi_level_per_eV_per_atom": 0.52, "mean_states_per_eV_per_atom_in_ranges_from_the_fermi_level": {"−1.5 to 0 eV": 0.65, "−0.3 to 0 eV": 0.71, "0 to 0.3 eV": 0.41, "0 to 1.5 eV": 0.39}, "shares_at_the_fermi_level_percent": {"In 5p": 60, "Ba 5d": 31, "In 5s": 6, "the rest": 3}, "states_at_the_fermi_level_per_eV_per_atom_of_its_element": {"Ba 5d": 0.64, "In 5s": 0.043, "In 5p": 0.41}}, "ground_state": {"method": "r²SCAN", "program": "our DFT code", "energy_above_hull_meV_per_atom": 78, "magnetic_order": "none"}, "notes_on_the_results": {"notes": ["Within 1.5 eV of the Fermi level the density of states, per eV and atom and averaged over about 0.1 eV, is highest (0.76) at −0.35 eV. It stays above half of that from −1.73 to +0.38 eV, which reaches beyond those 1.5 eV. Within 1.5 eV of the Fermi level it is lowest (0.31) at +0.70 eV."]}, "run_times": {"this_property": ["Our DFT code, r²SCAN single point with density of states, 2 runs (8 atoms, 252 k-points, 1,300-point k-mesh for the density of states): 17 to 18 s each on 16 vCPUs (AMD EPYC).", "Of these, the runs added for the analysis of the shells (methods run: r²SCAN) used 4.8 vCPU-minutes.", "Of these, the runs added for the analysis of the Fermi level (methods run: r²SCAN) used 4.5 vCPU-minutes.", "A calculation may also rest on runs that weren't added for it."]}}